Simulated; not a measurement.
{"material": "amorphous Mg₃₉Al₃₅Si₂₆ oxide", "family": "silicate glasses and oxynitrides", "design": {"base": "Al", "second": "Mg", "second_percent": 39, "third": "Si", "third_percent": 26, "fourth": null, "fourth_percent": 0, "nitrogen": 0}, "nominal_atomic_percent": {"Al": 14.37, "Mg": 16.02, "O": 58.93, "Si": 10.68}, "method": "One cell of this glass, which learned potentials quenched from the melt and DFT then relaxed. One cell's values scatter about the glass's. Springs kept the hot anions from pairing. So fast a quench leaves more disorder than a real glass has, and the composition may really crystallise or unmix. VASP then calculated the cells in r²SCAN+rVV10 at one k-point, without spin. A cell counts as relaxed if no force is over 0.15 eV/Å. A learned potential proposes how the ions follow a strain or a field, and directions in which it slides are pinned. That can leave one cell's modulus a fifth too high. The moduli are Voigt's averages, an upper bound. Neighbours are counted within 1.32 times the cation's usual distance to its three nearest anions, and their means are over the cations. The mean bond length averages each kind of bond's median. The formation energy is from the elements' crystals and molecules, whose runs had their own cutoff and k-meshes, with no correction. The electrons' responses are plain r²SCAN's. The spectrum is of independent electrons on a finer mesh, with the empty bands raised by HSE06's shift. Tauc's line is fitted where α is 30,000 to 200,000 per cm, and no gap is given where it ends well below the cells' lowest transitions. The index is at 633 nm, from ε∞ in a finite field, with that spectrum's dispersion.", "check_against_measurements": {"summary": "Against measurements on dense films and bulk glasses of oxides and oxynitrides, this method's mean error, and its root-mean-square error in a change, were: density 1% low and 5% (45 cases); Young's modulus 18% low and 21% (29 cases); index 1% high and 3% (34 cases); dielectric constant κ 3% low and 37% (76 cases); Tauc gap 13% low and 23% (31 cases, and 1 with no value). Over amorphous materials of all sorts, they were 1% high and 2% for 50 bond lengths, and 1% high and 13% for 53 coordination numbers. No formation energy or thermal conductivity was compared.", "properties": {"density": {"bar": "met", "least_change_taken_as_resolved": "12%"}, "Young's modulus": {"bar": "missed, with an error in a change of 21% (23% among films), against a bar of 11% and 64% for predicting no change", "least_change_taken_as_resolved": "26%"}, "refractive index": {"bar": "missed, with an error in a change of 4.1% among films, against a bar of 3.5% and 19% for predicting no change", "least_change_taken_as_resolved": "7%"}, "dielectric constant κ": {"bar": "missed, with an error in a change of 37% (45% among films), against a bar of 15% and 90% for predicting no change", "least_change_taken_as_resolved": "45%"}, "Tauc gap": {"bar": "missed, with an error in a change of 23%, against a bar of 9% and 39% for predicting no change", "least_change_taken_as_resolved": "26%"}, "mean bond length": {"bar": "missed, with an error in a change of 2.7% among films, against a bar of 2% and 22% for predicting no change", "least_change_taken_as_resolved": "4%"}, "mean coordination number": {"bar": "missed, with an error in a change of 13% (15% among films), against a bar of 10% and 69% for predicting no change", "least_change_taken_as_resolved": "17%"}}}, "atoms_in_the_cell": {"Al": 14, "Mg": 15, "O": 56, "Si": 10}, "density_g_per_cm3": 2.864, "youngs_modulus_gpa": 105.083, "mean_coordination": 4.487, "mean_bond_length_angstrom": 1.866, "formation_energy_ev_per_atom": -3.073, "static_dielectric_constant": 7.603, "refractive_index": 1.615, "tauc_gap_ev": 5.571, "bulk_modulus_gpa": 72.058, "shear_modulus_gpa": 41.801, "electronic_dielectric_constant": 2.57, "hse06_gap_between_levels_at_gamma_ev": 5.36, "failures": [], "structure_from_the_learned_potential": {"cubic_cell_side_angstrom": 10.431, "positions_angstrom": {"Al": [[0.357, 9.407, 9.244], [2.181, 7.552, 5.568], [5.244, 6.978, 9.875], [4.874, 8.508, 6.332], [10.336, 7.035, 7.987], [8.02, 5.549, 8.921], [1.519, 0.491, 1.368], [3.097, 0.4, 7.844], [5.722, 8.691, 3.515], [5.157, 5.48, 7.608], [7.422, 6.659, 6.227], [4.425, 2.548, 8.148], [1.884, 0.307, 4.39], [0.204, 3.262, 2.443]], "Mg": [[10.244, 8.776, 2.827], [2.804, 8.101, 8.647], [2.238, 5.169, 7.788], [7.625, 2.112, 7.023], [2.124, 2.945, 10.266], [0.355, 9.799, 6.398], [7.509, 10.093, 1.832], [7.844, 9.481, 7.429], [9.47, 1.779, 0.072], [7.606, 2.477, 2.352], [5.08, 0.978, 5.045], [0.56, 6.171, 0.309], [3.257, 2.982, 5.595], [4.103, 5.962, 4.141], [3.844, 2.038, 2.376]], "O": [[1.463, 7.043, 7.075], [4.854, 5.825, 0.662], [0.064, 3.121, 4.175], [6.321, 5.729, 8.921], [0.283, 5.16, 8.376], [8.964, 6.411, 10.19], [4.1, 6.663, 8.403], [0.901, 1.186, 5.679], [3.051, 5.714, 2.386], [3.299, 0.289, 1.166], [8.822, 8.688, 1.34], [8.134, 6.537, 4.641], [1.589, 9.988, 8.132], [8.67, 6.451, 7.491], [4.374, 4.085, 4.445], [1.624, 3.699, 6.307], [7.807, 6.343, 2.006], [4.948, 9.494, 4.844], [9.649, 2.964, 6.797], [6.741, 7.848, 10.411], [4.021, 1.499, 6.724], [7.812, 0.622, 8.593], [3.887, 7.172, 5.676], [1.136, 10.235, 2.891], [3.786, 3.419, 1.051], [6.904, 4.425, 3.521], [7.445, 1.313, 0.611], [0.285, 0.098, 0.152], [6.044, 2.358, 8.745], [4.013, 8.401, 10.338], [2.29, 5.067, 10.262], [4.034, 9.361, 7.598], [0.615, 4.944, 2.16], [6.282, 2.64, 5.652], [1.702, 6.387, 4.361], [8.392, 0.883, 3.24], [7.367, 9.151, 3.702], [9.696, 8.886, 7.874], [9.219, 3.03, 1.519], [4.002, 4.133, 7.571], [7.833, 0.366, 5.904], [3.155, 1.745, 9.048], [0.341, 2.689, 9.268], [0.911, 7.386, 1.986], [3.215, 1.443, 4.163], [5.736, 6.906, 3.518], [1.426, 2.235, 1.595], [5.425, 0.129, 9.984], [6.58, 8.158, 6.726], [1.947, 9.246, 5.327], [6.163, 5.468, 6.214], [8.442, 3.853, 8.769], [0.861, 7.707, 9.478], [5.475, 9.501, 1.954], [9.7, 9.394, 4.719], [5.727, 2.185, 3.22]], "Si": [[9.987, 3.688, 8.299], [7.183, 6.068, 3.451], [1.495, 6.134, 2.794], [3.542, 5.003, 0.931], [8.34, 10.239, 4.459], [0.449, 2.774, 5.673], [4.512, 9.744, 0.64], [5.852, 3.437, 4.318], [8.058, 7.374, 0.774], [6.656, 1.119, 9.625]]}}, "structure_relaxed_by_dft": {"cubic_cell_side_angstrom": 10.363, "positions_angstrom": {"Al": [[0.342, 9.334, 9.222], [2.168, 7.479, 5.546], [5.205, 6.935, 9.763], [4.844, 8.454, 6.284], [10.257, 6.976, 7.962], [7.964, 5.51, 8.827], [1.494, 0.478, 1.388], [3.085, 0.391, 7.798], [5.675, 8.633, 3.482], [5.114, 5.468, 7.468], [7.409, 6.612, 6.127], [4.408, 2.538, 8.079], [1.865, 0.3, 4.389], [0.195, 3.237, 2.423]], "Mg": [[10.148, 8.705, 2.836], [2.763, 8.058, 8.592], [2.274, 5.177, 7.869], [7.58, 2.116, 7.008], [2.122, 2.894, 10.21], [0.346, 9.718, 6.392], [7.45, 10.064, 1.868], [7.767, 9.414, 7.453], [9.356, 1.745, 0.04], [7.553, 2.495, 2.361], [5.055, 0.977, 4.992], [0.552, 6.089, 0.276], [3.237, 2.99, 5.59], [4.055, 5.928, 4.089], [3.81, 2.028, 2.378]], "O": [[1.438, 6.994, 7.042], [4.893, 5.77, 0.633], [0.045, 3.137, 4.153], [6.272, 5.711, 8.783], [0.287, 5.129, 8.389], [8.911, 6.417, 10.059], [4.026, 6.585, 8.336], [0.867, 1.174, 5.661], [3.046, 5.695, 2.319], [3.259, 0.274, 1.149], [8.743, 8.666, 1.324], [8.129, 6.499, 4.542], [1.577, 9.917, 8.109], [8.638, 6.364, 7.386], [4.33, 4.064, 4.39], [1.597, 3.681, 6.304], [7.735, 6.298, 1.912], [4.886, 9.427, 4.8], [9.558, 2.952, 6.767], [6.693, 7.844, 10.252], [4.007, 1.472, 6.674], [7.827, 0.638, 8.62], [3.877, 7.09, 5.662], [1.112, 10.149, 2.903], [3.796, 3.378, 1.031], [6.876, 4.385, 3.458], [7.334, 1.324, 0.665], [0.257, 0.104, 0.18], [6.024, 2.348, 8.675], [3.968, 8.317, 10.268], [2.32, 5.018, 10.141], [4.019, 9.285, 7.564], [0.622, 4.905, 2.097], [6.246, 2.647, 5.644], [1.722, 6.329, 4.315], [8.353, 0.908, 3.274], [7.308, 9.106, 3.696], [9.607, 8.811, 7.867], [9.157, 3.001, 1.485], [3.984, 4.105, 7.463], [7.755, 0.361, 5.928], [3.145, 1.74, 8.987], [0.353, 2.641, 9.222], [0.889, 7.352, 1.956], [3.177, 1.445, 4.151], [5.695, 6.854, 3.466], [1.448, 2.22, 1.628], [5.371, 0.115, 9.88], [6.547, 8.091, 6.665], [1.947, 9.175, 5.324], [6.145, 5.425, 6.087], [8.388, 3.813, 8.757], [0.874, 7.649, 9.437], [5.44, 9.436, 1.927], [9.624, 9.307, 4.739], [5.69, 2.152, 3.227]], "Si": [[9.934, 3.655, 8.268], [7.145, 6.029, 3.373], [1.491, 6.099, 2.746], [3.568, 4.962, 0.891], [8.28, 10.181, 4.481], [0.43, 2.767, 5.65], [4.472, 9.668, 0.62], [5.821, 3.434, 4.306], [7.994, 7.366, 0.713], [6.603, 1.121, 9.589]]}}, "run_times": ["melt and quench on the learned potential PET-MAD-S 1.6 (with VASP's single points, to correct its pressure), 6 runs (95 to 100 atoms): 5,306 to 6,016 s each on 4 vCPUs (AMD EPYC, Intel Xeon).", "r²SCAN+rVV10 relaxation in VASP, 6 runs (95 to 100 atoms): 283 to 353 s each on 16 vCPUs (AMD EPYC, Intel Xeon).", "r²SCAN response to a field in VASP, 4 runs (95 to 100 atoms): 682 to 1,550 s each on 16 vCPUs (AMD EPYC).", "r²SCAN+rVV10 force constants in VASP, 4 runs (95 to 100 atoms): 450 to 575 s each on 16 vCPUs (AMD EPYC, Intel Xeon).", "r²SCAN+rVV10 elastic constants in VASP, 6 runs (95 to 100 atoms): 548 to 1,102 s each on 16 vCPUs (AMD EPYC, Intel Xeon).", "HSE06 levels in VASP, 4 runs (95 to 100 atoms): 103 to 163 s each on 16 vCPUs (AMD EPYC, Intel Xeon).", "r²SCAN optical spectrum in VASP, 4 runs (95 to 100 atoms): 362 to 868 s each on 16 vCPUs (AMD EPYC, Intel Xeon)."]}